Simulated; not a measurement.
{"formula": "BaLa7Mg5Nb3O24", "space_group": "P1", "property": "Bader charges", "method": {"name": "r²SCAN, with Bader's analysis of the density", "program": "our DFT code", "known_error": "In our tests on over 100 crystals, our DFT code's and VASP's mean charges of an element differed by 0.01 e in the median, and by about 0.3 e at most, in perchlorates, where our DFT code's match a calculation with all the electrons."}, "notes": ["Sites are numbered by element in the order of the structure's list, and are given only where an element's atoms differ by 0.05 e or more.", "A Bader charge is not an oxidation state: in a salt it's usually smaller, and in an alloy it also counts how the atoms share the space.", "Our own script averages the atoms' charges, and gives any maximum of the density on a bond between two like atoms of a non-metal or metalloid to those atoms.", "The remaining notes are on the crystal's structure and ground state.", "In a wide-gap oxide of Ti, V, Nb, Ta, Mo or W, the gap in r²SCAN is typically 0 to 15% below the measured edge of absorption, by our tests."], "values": {"mean_charges_e": {"Ba": 1.56, "La": 2.14, "Mg": 1.75, "Nb": 2.83, "O": -1.41}, "charges_of_unlike_sites_e": {"O1": -1.37, "O2": -1.38, "O3": -1.38, "O4": -1.39, "O5": -1.35, "O6": -1.37, "O7": -1.39, "O8": -1.38, "O9": -1.48, "O10": -1.37, "O11": -1.39, "O12": -1.48, "O13": -1.4, "O14": -1.49, "O15": -1.39, "O16": -1.39, "O17": -1.38, "O18": -1.38, "O19": -1.39, "O20": -1.49, "O21": -1.49, "O22": -1.37, "O23": -1.49, "O24": -1.38}, "mean_basin_volumes_Å3": {"Ba": 20.8, "La": 18.1, "Mg": 4.4, "Nb": 8.6, "O": 13.1}}, "structure": {"cell": {"a": 5.646, "b": 9.766, "c": 9.802, "alpha": 80.53, "beta": 90.28, "gamma": 73.21}, "sites": [["Ba", "1a", 0.0025, -0.0006, -0.0027], ["La", "1a", 0.1539, 0.7332, 0.3842], ["La", "1a", 0.2388, 0.5088, 0.7357], ["La", "1a", 0.3831, 0.2548, 0.1098], ["La", "1a", 0.5087, 0.9807, 0.5026], ["La", "1a", 0.6344, 0.7404, 0.8472], ["La", "1a", 0.7544, 0.5111, 0.2588], ["La", "1a", 0.8674, 0.2749, 0.6103], ["Mg", "1a", 0.0638, 0.88, 0.6801], ["Mg", "1a", 0.3224, 0.3717, 0.4314], ["Mg", "1a", 0.5661, 0.8738, 0.184], ["Mg", "1a", 0.6928, 0.6265, 0.5548], ["Mg", "1a", 0.8145, 0.378, 0.9304], ["Nb", "1a", 0.1929, 0.6258, 0.0575], ["Nb", "1a", 0.4378, 0.1241, 0.804], ["Nb", "1a", 0.9441, 0.1268, 0.3094], ["O", "1a", 0.0257, 0.039, 0.506], ["O", "1a", 0.088, 0.7262, 0.8639], ["O", "1a", 0.1754, 0.248, 0.3195], ["O", "1a", 0.1652, 0.2731, 0.8732], ["O", "1a", 0.2321, 1.0025, 0.7757], ["O", "1a", 0.2196, -0.0212, 0.2523], ["O", "1a", 0.3526, 0.2205, 0.6086], ["O", "1a", 0.309, 0.5171, 0.2475], ["O", "1a", 0.4085, 0.7763, 0.6286], ["O", "1a", 0.4277, 0.7397, 0.0703], ["O", "1a", 0.4562, 0.4798, 0.9757], ["O", "1a", 0.4592, 0.4993, 0.5378], ["O", "1a", 0.5114, 0.0314, 0.0046], ["O", "1a", 0.5819, 0.7273, 0.3562], ["O", "1a", 0.6568, 0.2514, 0.8225], ["O", "1a", 0.6799, 0.2789, 0.3823], ["O", "1a", 0.7169, 0.9762, 0.7409], ["O", "1a", 0.7119, 1.0118, 0.2866], ["O", "1a", 0.8343, 0.2365, 0.1179], ["O", "1a", 0.7992, 0.5249, 0.7561], ["O", "1a", 0.9156, 0.7586, 0.5751], ["O", "1a", 0.9255, 0.7557, 0.143], ["O", "1a", 0.9751, 0.4771, 0.4794], ["O", "1a", 0.9764, 0.4982, 0.0427]], "relaxed_in": "r²SCAN", "starting_structure": "a calculated one from the Materials Project"}, "ground_state": {"method": "r²SCAN", "program": "our DFT code", "energy_above_hull_meV_per_atom": 14, "magnetic_order": "none"}, "run_times": {"this_property": ["Our DFT code, r²SCAN single point with Bader charges (40 atoms, 84 k-points): 74 s on 16 vCPUs (AMD EPYC)."]}}